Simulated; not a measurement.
{"material": "amorphous SiO₂/largely crystalline HfO₂ with an oxide layer of 75% Po and 25% Ra", "family": "dipole layers between amorphous silica and largely crystalline hafnia", "design": {"dopant": "Ra", "codopant": "Po", "share": 75}, "added_cations_1e14_per_cm2": {"Po": 5.44, "Ra": 1.81}, "method": "Learned potentials made this structure. NEP89 quenched the two films, and PET-MAD relaxed them, and then, with every mass set to 25 u, melted the middle of the stack at 5000 K, held it at 3200 K for 4.5 ps, cooled it to 1400 K in 9 ps and then to 100 K, and relaxed it. r²SCAN at 500 eV (PAW, Γ point, dipole correction) then relaxed it for up to 12 steps, towards 0.12 eV/Å. Atoms tagged 0 stayed where the potentials put them, and those tagged 2 moved as one body. The undoped stacks' and crystalline oxides' values were calculated beforehand in the DFT code, with the same PAW files. A threshold shift is the vacuum step of a blank, which is the same stack with a layer of HfO₂, less this stack's.", "check_against_measurements": "This method missed its check: for six elements, differences between mean shifts were 0.32 V off, where 0.25 was allowed and predicting no change gives 0.44. That supports a large change's direction, and not its size. The other quantities are unchecked. No measured shift was compared for Po. No measured shift was compared for Ra.", "limits": "There is no silicon channel, gate metal or fixed charge, and the layer was put at the interface by hand. The potentials have no explicit long-range electrostatics. PET-MAD's energies favour large dipoles more than r²SCAN's do, so it probably exaggerates differences between layers. The slab's free faces can set its gap. The melt's height is fixed by an assumed volume for each oxide, which the added thickness mostly repeats.", "note": "This is one small glass. Its step scatters from glass to glass by 0.6 to 1.2 V, depending on the layer, so only the mean of many is a prediction. A state's shares are as the DFT code divides it among the atoms, and another division would give other shares.", "zero_of_the_shifts": "The blank only adds HfO₂ to HfO₂, which should shift nothing, yet its vacuum step lies 0.26 ± 0.05 V from that of the stack with no layer, for an unknown cause. So the zero of these shifts is unsure by about that much, and those from the blank were mostly more negative than the measured ones.", "threshold_shift_of_all_cells_V": {"mean": -1.266, "standard_error": 0.074, "cells": 126, "mean_from_the_stack_with_no_layer": -0.997}, "r2SCAN": {"vacuum_step_hafnia_less_silica_eV": 0.738, "slab_gap_eV": 1.429, "highest_filled_state_shares": {"O": 0.96, "Si": 0.0, "Hf": 0.04, "Ra": 0.0, "Po": 0.0}, "lowest_empty_state_shares": {"O": 0.47, "Si": 0.03, "Hf": 0.01, "Ra": 0.0, "Po": 0.49}, "threshold_shift_V": -2.258, "largest_force_left_eV_per_angstrom": 0.922, "dopants": {"Po": {"effective_coordination_number": 3.66, "oxygen_bond_angstrom": 2.093, "share_of_its_oxygens_on_Si": 0.41, "share_of_its_oxygens_on_Hf": 0.55}, "Ra": {"effective_coordination_number": 8.43, "oxygen_bond_angstrom": 2.957, "share_of_its_oxygens_on_Si": 0.0, "share_of_its_oxygens_on_Hf": 0.95}}, "Si_O_Si_bridges": 43, "oxygens_on_one_Si": 10, "O_O_bonds": 0}, "structure_from_the_learned_potentials": {"cell_angstrom": [10.5, 10.5, 30.0], "elements": "O Si O Si O O O Si O O Si Si O O Si Si O Si O Si O O O O O O Si O O Si Si O Si O O O O O O O O O Si O Si Si Si Si O O O O O O O O Si Si O O O O Si Si O O Si O O O O Si O O Hf O Hf O O O O O O O Hf Hf O Hf O O O O O O O O O O O Hf O Hf O O O Hf Hf O Hf O Hf O O O O Hf O O O O O Hf Hf Hf O Hf O Hf O O O O O Hf Hf O Hf Hf Hf O Hf O Hf O Ra O O O Po Po O O O Po O O Po O O O O Po O Ra Po O", "tags": "1001101011100111000101100011100111001000000110010111100010001011001111101211211111111112221221112222222121112221222121212221111122212112222111221111111111111111111111", "positions_angstrom": [[9.534, 4.353, 10.084], [8.084, 5.656, 6.671], [2.458, 1.23, 7.868], [2.394, 1.692, 11.014], [4.205, 6.246, 10.023], [4.621, 7.228, 5.576], [2.542, 2.937, 9.95], [8.967, 0.831, 7.256], [3.942, 8.414, 11.408], [6.514, 8.441, 10.813], [6.023, 2.836, 11.214], [7.81, 8.662, 6.873], [7.625, 8.585, 8.506], [7.935, 7.899, 13.041], [4.374, 6.85, 11.522], [6.794, 9.415, 9.598], [8.011, 5.58, 8.3], [2.859, 3.557, 5.838], [8.404, 7.239, 6.344], [8.661, 9.101, 13.884], [5.014, 1.647, 7.314], [1.09, 0.453, 14.699], [9.895, 3.972, 12.573], [6.356, 9.006, 6.241], [0.539, 3.223, 8.036], [4.599, 8.04, 8.04], [9.035, 5.803, 9.526], [3.425, 7.063, 18.644], [8.37, 10.485, 12.97], [5.016, 5.669, 5.99], [3.93, 6.607, 8.466], [7.556, 0.161, 10.284], [1.219, 7.392, 9.288], [6.371, 1.562, 12.177], [9.648, 1.973, 6.307], [4.716, 5.544, 7.568], [1.222, 0.877, 10.296], [10.43, 6.488, 9.024], [6.643, 5.344, 5.906], [5.637, 10.237, 8.83], [2.336, 6.854, 8.224], [2.965, 3.714, 7.45], [6.07, 1.26, 8.461], [8.318, 6.547, 10.789], [3.644, 9.823, 12.153], [10.417, 3.417, 6.517], [4.815, 8.59, 6.51], [1.239, 9.539, 13.907], [9.85, 0.458, 8.55], [9.835, 9.844, 10.962], [9.174, 1.902, 11.269], [4.717, 3.563, 11.772], [1.522, 7.135, 10.874], [3.967, 4.629, 5.244], [7.546, 1.38, 7.814], [0.984, 8.976, 9.116], [8.655, 0.365, 11.412], [3.644, 0.997, 6.726], [3.87, 9.921, 6.295], [9.304, 4.615, 6.287], [5.859, 6.492, 12.118], [1.226, 3.705, 5.535], [7.217, 7.302, 11.724], [8.928, 3.525, 11.338], [8.76, 9.914, 6.468], [3.258, 1.998, 5.479], [0.247, 10.274, 9.686], [4.762, 9.889, 13.322], [5.912, 2.323, 9.68], [7.346, 3.805, 11.368], [1.887, 2.409, 12.429], [2.073, 2.758, 8.402], [0.961, 4.487, 17.73], [3.268, 9.03, 22.935], [6.906, 8.898, 20.448], [8.523, 7.779, 21.083], [1.515, 7.916, 23.22], [1.639, 7.969, 20.986], [8.86, 10.203, 20.743], [1.238, 6.924, 16.506], [1.362, 1.759, 17.614], [10.301, 7.009, 19.124], [5.013, 2.365, 21.163], [4.036, 1.635, 14.415], [5.296, 7.039, 17.731], [3.47, 6.629, 20.665], [6.709, 7.476, 19.065], [10.266, 0.003, 24.323], [8.514, 4.1, 24.749], [5.013, 4.1, 24.756], [9.364, 1.091, 16.886], [8.517, 1.294, 24.698], [1.518, 9.354, 24.747], [4.94, 8.203, 21.049], [5.866, 5.306, 17.107], [2.119, 5.148, 20.005], [10.265, 9.03, 22.934], [8.514, 9.352, 24.749], [5.015, 6.543, 24.699], [3.267, 5.25, 24.325], [10.262, 1.253, 22.738], [3.268, 10.499, 24.326], [1.512, 6.544, 24.692], [8.537, 2.701, 21.184], [1.511, 1.296, 24.695], [9.877, 1.437, 20.648], [10.213, 8.668, 20.268], [10.073, 2.827, 19.084], [6.766, 0.001, 24.325], [3.268, 3.78, 22.934], [8.514, 2.664, 23.223], [5.947, 3.335, 14.625], [6.762, 3.781, 22.936], [3.267, 1.253, 22.743], [5.016, 9.351, 24.752], [1.689, 3.246, 19.267], [6.76, 6.504, 22.743], [5.862, 8.949, 16.958], [6.763, 9.032, 22.933], [1.361, 2.297, 20.996], [10.265, 6.502, 22.739], [8.514, 7.916, 23.223], [6.764, 5.249, 24.327], [1.424, 6.318, 18.337], [3.403, 4.899, 15.468], [6.712, 3.504, 16.688], [9.231, 9.348, 18.211], [5.124, 3.543, 19.708], [1.518, 4.102, 24.749], [3.267, 6.503, 22.741], [5.019, 1.294, 24.701], [3.56, 2.814, 18.804], [8.517, 6.541, 24.693], [2.424, 6.57, 15.072], [10.216, 2.992, 16.993], [10.266, 3.778, 22.934], [5.015, 7.913, 23.224], [1.517, 2.664, 23.222], [10.266, 5.25, 24.322], [2.294, 8.653, 14.743], [7.568, 10.216, 17.278], [0.742, 10.378, 19.524], [5.014, 2.663, 23.226], [6.764, 1.255, 22.741], [8.385, 5.174, 20.136], [10.276, 8.859, 13.793], [4.112, 7.482, 15.963], [3.663, 0.698, 11.23], [4.031, 9.542, 15.999], [0.526, 10.344, 17.41], [2.961, 9.76, 17.655], [4.984, 5.413, 20.313], [0.644, 3.208, 15.133], [4.008, 3.661, 13.896], [6.65, 10.29, 19.108], [8.08, 9.432, 15.327], [0.164, 2.073, 13.622], [8.557, 3.95, 16.502], [0.985, 6.135, 13.663], [6.643, 1.401, 16.489], [6.757, 3.286, 18.667], [6.012, 1.045, 14.135], [2.033, 9.797, 12.519], [3.538, 0.179, 20.307], [1.431, 5.365, 11.925], [3.374, 6.066, 12.587]]}, "structure_after_r2SCAN": {"cell_angstrom": [10.5, 10.5, 30.0], "elements": "O Si O Si O O O Si O O Si Si O O Si Si O Si O Si O O O O O O Si O O Si Si O Si O O O O O O O O O Si O Si Si Si Si O O O O O O O O Si Si O O O O Si Si O O Si O O O O Si O O Hf O Hf O O O O O O O Hf Hf O Hf O O O O O O O O O O O Hf O Hf O O O Hf Hf O Hf O Hf O O O O Hf O O O O O Hf Hf Hf O Hf O Hf O O O O O Hf Hf O Hf Hf Hf O Hf O Hf O Ra O O O Po Po O O O Po O O Po O O O O Po O Ra Po O", "tags": "1001101011100111000101100011100111001000000110010111100010001011001111101211211111111112221221112222222121112221222121212221111122212112222111221111111111111111111111", "positions_angstrom": [[9.523, 4.323, 10.121], [8.084, 5.656, 6.671], [2.458, 1.23, 7.868], [2.366, 1.696, 11.075], [4.228, 6.277, 10.015], [4.621, 7.228, 5.576], [2.539, 2.91, 9.957], [8.967, 0.831, 7.256], [3.975, 8.404, 11.545], [6.46, 8.358, 10.755], [6.053, 2.731, 11.266], [7.81, 8.662, 6.873], [7.625, 8.585, 8.506], [7.937, 7.873, 12.963], [4.379, 6.84, 11.527], [6.778, 9.395, 9.6], [8.011, 5.58, 8.3], [2.859, 3.557, 5.838], [8.404, 7.239, 6.344], [8.608, 9.032, 13.896], [5.014, 1.647, 7.314], [1.106, 0.34, 14.732], [9.91, 3.906, 12.63], [6.356, 9.006, 6.241], [0.539, 3.223, 8.036], [4.599, 8.04, 8.04], [9.052, 5.767, 9.526], [3.639, 6.268, 18.86], [8.441, 10.456, 13.017], [5.016, 5.669, 5.99], [3.93, 6.607, 8.466], [7.537, 0.101, 10.335], [1.223, 7.384, 9.306], [6.406, 1.48, 12.227], [9.648, 1.973, 6.307], [4.716, 5.544, 7.568], [1.2, 0.876, 10.327], [10.43, 6.488, 9.024], [6.643, 5.344, 5.906], [5.637, 10.237, 8.83], [2.336, 6.854, 8.224], [2.965, 3.714, 7.45], [6.07, 1.26, 8.461], [8.321, 6.513, 10.77], [3.54, 9.785, 12.294], [10.417, 3.417, 6.517], [4.815, 8.59, 6.51], [1.201, 9.373, 14.045], [9.85, 0.458, 8.55], [9.818, 9.82, 10.956], [9.166, 1.865, 11.291], [4.738, 3.499, 11.812], [1.555, 7.034, 10.865], [3.967, 4.629, 5.244], [7.546, 1.38, 7.814], [0.984, 8.976, 9.116], [8.647, 0.34, 11.451], [3.644, 0.997, 6.726], [3.87, 9.921, 6.295], [9.304, 4.615, 6.287], [5.868, 6.442, 12.12], [1.226, 3.705, 5.535], [7.211, 7.261, 11.678], [8.945, 3.488, 11.404], [8.76, 9.914, 6.468], [3.258, 1.998, 5.479], [0.24, 10.271, 9.7], [4.483, 9.963, 13.577], [5.914, 2.296, 9.702], [7.349, 3.752, 11.443], [1.874, 2.449, 12.449], [2.073, 2.758, 8.402], [1.154, 3.79, 17.978], [3.452, 8.128, 23.22], [7.082, 8.133, 20.618], [8.649, 6.96, 21.337], [1.7, 7.014, 23.506], [1.864, 7.169, 21.318], [9.012, 9.361, 20.893], [1.338, 6.295, 16.769], [1.37, 1.051, 17.842], [10.521, 6.383, 19.402], [5.196, 1.444, 21.426], [4.316, 2.127, 14.305], [5.386, 6.448, 17.805], [3.711, 5.832, 20.954], [6.734, 6.733, 19.194], [10.45, -0.899, 24.609], [8.699, 3.198, 25.035], [5.198, 3.198, 25.042], [9.33, 0.565, 17.104], [8.702, 0.392, 24.984], [1.702, 8.452, 25.032], [5.148, 7.363, 21.301], [5.809, 4.733, 16.966], [2.291, 4.406, 20.238], [10.449, 8.128, 23.219], [8.699, 8.45, 25.034], [5.2, 5.641, 24.985], [3.451, 4.348, 24.611], [10.447, 0.351, 23.024], [3.452, 9.597, 24.611], [1.697, 5.642, 24.978], [8.669, 1.804, 21.461], [1.696, 0.394, 24.981], [10.029, 0.637, 20.898], [10.462, 7.79, 20.806], [10.202, 2.138, 19.391], [6.95, -0.901, 24.611], [3.452, 2.878, 23.22], [8.698, 1.763, 23.509], [6.712, 2.975, 14.796], [6.946, 2.879, 23.221], [3.452, 0.351, 23.029], [5.2, 8.449, 25.038], [1.805, 2.507, 19.552], [6.945, 5.602, 23.029], [5.912, 8.36, 17.042], [6.948, 8.13, 23.219], [1.5, 1.436, 21.224], [10.45, 5.6, 23.024], [8.699, 7.014, 23.508], [6.948, 4.347, 24.613], [1.6, 5.606, 18.6], [3.187, 4.53, 14.901], [6.886, 2.986, 16.982], [9.109, 8.681, 17.906], [5.168, 2.685, 20.049], [1.703, 3.2, 25.034], [3.451, 5.602, 23.027], [5.203, 0.392, 24.987], [3.63, 1.974, 19.088], [8.701, 5.639, 24.978], [2.313, 6.318, 15.14], [10.292, 2.384, 17.293], [10.451, 2.876, 23.219], [5.2, 7.011, 23.51], [1.702, 1.762, 23.507], [10.451, 4.348, 24.608], [2.142, 8.426, 14.96], [7.547, 9.705, 17.395], [0.742, 9.43, 19.659], [5.199, 1.761, 23.511], [6.948, 0.353, 23.027], [8.408, 4.342, 20.598], [10.208, 8.757, 13.947], [4.077, 7.0, 15.994], [3.567, 0.63, 11.323], [4.087, 9.072, 16.241], [0.453, 9.646, 17.606], [3.059, 9.044, 17.875], [5.111, 4.504, 20.774], [0.457, 2.962, 15.343], [4.953, 4.087, 13.96], [6.748, 9.552, 19.27], [7.854, 9.272, 15.257], [0.243, 1.974, 13.714], [8.706, 3.588, 17.121], [0.942, 6.156, 13.589], [6.465, 0.934, 16.588], [6.756, 2.704, 18.92], [6.016, 0.968, 14.263], [1.944, 9.587, 12.618], [3.604, -0.684, 20.598], [1.494, 5.302, 11.953], [3.421, 5.957, 12.534]]}, "run_times": ["melt and quench of 2 cells with the learned potential PET-MAD, 64 runs (166 atoms): 2,063 to 6,003 s each on 4 vCPUs (AMD EPYC, Intel Xeon).", "r²SCAN relaxation, 128 runs (166 atoms): 557 to 3,109 s each on 16 vCPUs (AMD EPYC, Intel Xeon).", "HSE06 single point, 4 runs (166 atoms): 847 to 1,569 s each on 16 vCPUs (AMD EPYC, Intel Xeon)."]}